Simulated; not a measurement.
{"formula": "Sn", "space_group": "Fd-3m", "property": "the elastic constants, and the bulk, shear and Young's moduli", "method": {"name": "small strains, starting from the crystal as relaxed in BLYP", "program": "our DFT code", "run_in": "BLYP", "as_run": ["Our DFT code strained the relaxed crystal, in BLYP."], "in_general": "The cell is strained slightly along each independent direction, its atoms are relaxed, and the elastic constants are read from the stresses, in the ground state's own method and magnetic order. The moduli are Hill's means for a dense polycrystal at 0 K. They say how a perfect crystal gives at first, and nothing of when it yields or breaks. Our DFT code, VASP or ABINIT gives the forces and stresses, and our own scripts fit the constants to them. Outside our DFT code they also relax the atoms, and they correct VASP's stress for its cutoff."}, "notes": ["Our DFT code strained the relaxed crystal, in BLYP."], "values": {"bulk_modulus_in_GPa": 28, "shear_modulus_in_GPa": 18, "Young's_modulus_in_GPa": 45}, "structure": {"origin_choice": 2, "cell": {"a": 6.81}, "sites": [["Sn", "8a", 0.125, 0.125, 0.125]], "relaxed_in": "BLYP", "starting_structure": "a measured one from the Crystallography Open Database"}, "notes_on_the_results": {"notes": ["Elastic constants in GPa (atoms relaxed under strains of about 2%): C₁₁ = 45.8, C₁₂ = 19.6, C₄₄ = 22.9.", "A polycrystal, by Hill's mean: bulk modulus 28.3 GPa, shear modulus 18.3 GPa, Young's modulus 45.1 GPa, Poisson's ratio 0.23."]}, "run_times": {"this_calculation": ["Our DFT code, BLYP relaxation in a fixed cell for the elastic constants, 2 runs (2 atoms, 17×17×17 k-mesh, 3 steps): 12 to 32 s each on 16 vCPUs (Intel Xeon)."]}}